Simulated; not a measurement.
{"material": "amorphous Si₆₄N₂₆C₁₀ at 2.445 g/cm³", "family": "covalent amorphous films", "design": {"base": "Si", "second": "N", "second_percent": 26, "third": "C", "third_percent": 10, "fourth": null, "fourth_percent": 0, "packing": 93}, "nominal_atomic_percent": {"C": 10.0, "N": 26.0, "Si": 64.0}, "method": "One cell of this glass, which learned potentials quenched from the melt and DFT then relaxed. One cell's values scatter about the glass's. Springs hindered gas molecules from forming while it was hot, and where there is Si they also hinder any O from bonding to C or H. The density is an input. So fast a quench leaves far more dangling bonds than a real film has, and the composition may really crystallise or unmix. VASP then calculated the cells in r²SCAN+rVV10 at one k-point, without spin. A cell counts as relaxed if no force is over 0.15 eV/Å. A learned potential proposes how the ions follow a strain or a field, and directions in which it slides are pinned. That can leave one cell's modulus a fifth too high. The moduli are Voigt's averages, an upper bound. Neighbours are counted within 0.4 Å of the sum of their covalent radii but not across four-membered rings, and their means are over the atoms other than hydrogen. The mean bond length averages each kind of bond's median, and leaves out bonds to hydrogen. The formation energy is from the elements' crystals and molecules, whose runs had their own cutoff and k-meshes, with no correction. The electrons' responses are plain r²SCAN's. The spectrum is of independent electrons on a finer mesh, with the empty bands raised by HSE06's shift. The index is at 633 nm, from ε∞ in a finite field, with that spectrum's dispersion. A defect's absorption can pull a cell's index below √ε∞.", "check_against_measurements": {"summary": "Against measurements on deposited films, at their measured densities, this method's mean error, and its root-mean-square error in a change, were: Young's modulus 15% high and 31% (9 cases, and 4 with no value); index 31% high and 76% (10 cases, and 7 with no value); dielectric constant κ 4% low and 23% (13 cases, and 1 with no value). Over amorphous materials of all sorts, they were 1% high and 2% for 50 bond lengths, and 1% high and 13% for 53 coordination numbers. The index did no better than predicting no change. No formation energy or thermal conductivity was compared.", "properties": {"Young's modulus": {"bar": "missed, with an error in a change of 31%, against a bar of 22% and 143% for predicting no change", "least_change_taken_as_resolved": "37%"}, "dielectric constant κ": {"bar": "missed, with an error in a change of 23%, against a bar of 15% and 40% for predicting no change", "least_change_taken_as_resolved": "27%"}, "mean bond length": {"bar": "missed, with an error in a change of 2.7% among films, against a bar of 2% and 22% for predicting no change", "least_change_taken_as_resolved": "4%"}, "mean coordination number": {"bar": "missed, with an error in a change of 13% (15% among films), against a bar of 10% and 69% for predicting no change", "least_change_taken_as_resolved": "17%"}}, "failed": {"refractive index": "an error in a change of 76%, against a bar of 3.5% and 18% for predicting no change"}}, "atoms_in_the_cell": {"C": 10, "N": 26, "Si": 64}, "density_g_per_cm3": 2.445, "youngs_modulus_gpa": 154.965, "mean_coordination": 3.64, "mean_bond_length_angstrom": 2.017, "formation_energy_ev_per_atom": -0.259, "pressure_gpa": -3.277, "bulk_modulus_gpa": 90.357, "shear_modulus_gpa": 63.816, "failures": [], "structure_from_the_learned_potential": {"cubic_cell_side_angstrom": 11.572, "positions_angstrom": {"C": [[11.262, 5.819, 3.27], [7.342, 11.52, 9.607], [3.139, 9.131, 3.618], [8.843, 5.609, 7.719], [9.303, 4.255, 2.09], [2.996, 6.778, 6.124], [0.973, 2.633, 11.447], [1.482, 0.303, 5.966], [6.29, 4.797, 9.363], [9.158, 5.047, 10.675]], "N": [[9.946, 7.699, 4.889], [11.285, 9.982, 6.171], [6.48, 6.4, 0.336], [11.055, 6.302, 0.738], [6.748, 4.06, 6.525], [6.558, 4.835, 2.709], [7.446, 0.395, 4.035], [0.303, 10.546, 3.494], [11.36, 6.267, 9.253], [2.45, 6.303, 2.309], [8.017, 0.883, 6.862], [5.521, 1.92, 7.88], [8.613, 9.974, 5.587], [0.808, 8.402, 1.813], [9.574, 2.333, 0.033], [7.016, 3.461, 0.326], [8.393, 6.961, 2.463], [8.39, 5.33, 4.688], [8.0, 2.973, 8.649], [0.094, 6.084, 6.438], [1.027, 7.957, 4.547], [9.724, 8.046, 7.548], [11.138, 1.154, 1.944], [10.149, 0.787, 5.026], [9.428, 3.221, 6.227], [5.237, 6.932, 2.947]], "Si": [[6.875, 0.831, 8.138], [9.042, 2.164, 7.541], [6.41, 3.424, 8.112], [8.126, 7.342, 7.802], [10.529, 9.016, 10.272], [6.387, 1.963, 1.071], [9.163, 11.07, 9.944], [3.283, 6.376, 10.479], [1.759, 5.867, 7.078], [3.693, 7.663, 2.44], [11.4, 6.782, 4.83], [8.368, 4.608, 6.236], [2.577, 10.055, 10.824], [6.891, 10.039, 1.103], [5.221, 4.384, 5.749], [10.735, 1.164, 8.72], [11.276, 11.034, 1.947], [4.629, 6.403, 6.712], [4.154, 2.413, 6.733], [8.228, 4.693, 9.206], [6.203, 0.154, 11.081], [9.924, 8.969, 6.097], [1.385, 10.075, 6.776], [6.16, 8.157, 6.731], [5.08, 5.196, 3.499], [10.676, 2.517, 5.248], [3.752, 0.564, 11.03], [8.495, 7.06, 4.232], [6.142, 8.103, 11.423], [5.162, 6.252, 8.968], [11.003, 2.42, 10.638], [7.273, 9.005, 4.916], [2.506, 8.337, 5.367], [9.127, 10.655, 0.799], [1.16, 9.319, 9.048], [10.396, 6.374, 10.706], [0.6, 9.531, 0.458], [1.436, 6.921, 9.114], [3.749, 4.353, 0.018], [10.947, 3.918, 3.065], [7.982, 4.16, 3.37], [9.85, 6.0, 2.018], [6.458, 8.23, 9.113], [1.255, 9.104, 3.314], [11.513, 11.261, 5.034], [3.175, 4.667, 2.309], [8.549, 0.119, 5.385], [7.778, 1.792, 2.994], [8.741, 3.812, 0.361], [6.042, 4.736, 11.225], [9.485, 1.299, 1.429], [6.432, 10.609, 3.442], [2.29, 3.314, 7.95], [0.764, 6.668, 1.955], [3.03, 0.953, 5.063], [2.534, 2.661, 10.44], [2.631, 2.421, 3.053], [0.748, 1.772, 6.949], [10.515, 6.434, 7.721], [6.728, 6.417, 2.037], [4.07, 10.863, 3.552], [3.846, 8.292, 0.14], [0.707, 2.461, 1.712], [4.116, 1.119, 1.752]]}}, "structure_relaxed_by_dft": {"cubic_cell_side_angstrom": 11.572, "positions_angstrom": {"C": [[11.257, 5.828, 3.276], [7.33, 11.532, 9.577], [3.139, 9.139, 3.63], [8.843, 5.634, 7.71], [9.304, 4.259, 2.092], [2.997, 6.735, 6.092], [0.966, 2.62, 11.425], [1.494, 0.289, 5.985], [6.259, 4.796, 9.358], [9.145, 5.076, 10.685]], "N": [[9.916, 7.689, 4.928], [11.289, 9.973, 6.167], [6.466, 6.411, 0.338], [11.051, 6.313, 0.751], [6.754, 4.041, 6.536], [6.568, 4.846, 2.717], [7.482, 0.381, 4.001], [0.328, 10.575, 3.493], [11.37, 6.234, 9.25], [2.436, 6.301, 2.318], [8.018, 0.883, 6.853], [5.529, 1.893, 7.846], [8.613, 9.976, 5.591], [0.808, 8.418, 1.818], [9.565, 2.341, 0.016], [7.001, 3.482, 0.334], [8.379, 6.975, 2.478], [8.384, 5.317, 4.691], [8.027, 3.016, 8.672], [0.095, 6.104, 6.44], [1.007, 7.973, 4.548], [9.748, 8.07, 7.586], [11.146, 1.177, 1.929], [10.166, 0.794, 5.027], [9.434, 3.221, 6.254], [5.215, 6.916, 2.924]], "Si": [[6.803, 0.7, 8.052], [9.03, 2.16, 7.571], [6.427, 3.396, 8.135], [8.14, 7.36, 7.813], [10.5, 9.0, 10.299], [6.38, 1.975, 1.06], [9.144, 11.066, 9.918], [3.275, 6.382, 10.481], [1.75, 5.825, 7.061], [3.679, 7.662, 2.435], [11.381, 6.79, 4.833], [8.373, 4.604, 6.249], [2.573, 10.057, 10.83], [6.908, 10.038, 1.089], [5.243, 4.365, 5.745], [10.738, 1.13, 8.718], [11.298, 11.073, 1.963], [4.655, 6.412, 6.675], [4.172, 2.402, 6.729], [8.225, 4.714, 9.202], [6.203, 0.155, 11.072], [9.916, 8.973, 6.122], [1.358, 10.066, 6.811], [6.161, 8.176, 6.769], [5.085, 5.191, 3.501], [10.672, 2.535, 5.254], [3.752, 0.558, 11.019], [8.472, 7.054, 4.251], [6.132, 8.118, 11.44], [5.164, 6.262, 8.946], [10.987, 2.434, 10.611], [7.263, 9.009, 4.933], [2.504, 8.307, 5.35], [9.173, 10.588, 0.757], [1.144, 9.305, 9.078], [10.398, 6.379, 10.71], [0.596, 9.571, 0.485], [1.435, 6.907, 9.112], [3.74, 4.37, 0.019], [10.956, 3.936, 3.047], [7.99, 4.154, 3.37], [9.827, 6.018, 2.025], [6.524, 8.198, 9.153], [1.259, 9.119, 3.319], [11.519, 11.266, 5.042], [3.171, 4.669, 2.311], [8.563, 0.122, 5.38], [7.786, 1.771, 2.967], [8.741, 3.827, 0.363], [6.031, 4.753, 11.224], [9.507, 1.3, 1.394], [6.45, 10.597, 3.431], [2.298, 3.307, 7.964], [0.749, 6.675, 1.964], [3.033, 0.96, 5.06], [2.557, 2.663, 10.446], [2.634, 2.406, 3.028], [0.746, 1.767, 6.954], [10.517, 6.441, 7.725], [6.724, 6.429, 2.042], [4.085, 10.869, 3.554], [3.841, 8.304, 0.149], [0.711, 2.497, 1.707], [4.117, 1.096, 1.744]]}}, "run_times": ["melt and quenches on learned NEPs in LAMMPS, and an anneal on PET-MAD-S 1.6, 6 runs (100 atoms): 2,450 to 4,058 s each on 4 vCPUs (AMD EPYC, Intel Xeon).", "r²SCAN+rVV10 relaxation in VASP, 6 runs (100 atoms): 346 to 991 s each on 16 vCPUs (AMD EPYC, Intel Xeon).", "r²SCAN response to a field in VASP, 4 runs (100 atoms): 956 to 2,483 s each on 16 vCPUs (AMD EPYC, Intel Xeon).", "r²SCAN+rVV10 force constants in VASP, 4 runs (100 atoms): 343 to 938 s each on 16 vCPUs (AMD EPYC).", "r²SCAN+rVV10 elastic constants in VASP, 6 runs (100 atoms): 657 to 1,493 s each on 16 vCPUs (AMD EPYC, Intel Xeon).", "HSE06 levels in VASP, 4 runs (100 atoms): 115 to 137 s each on 16 vCPUs (AMD EPYC).", "r²SCAN optical spectrum in VASP, 4 runs (100 atoms): 466 to 658 s each on 16 vCPUs (AMD EPYC)."]}